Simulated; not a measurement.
{"formula": "Mg13Au2", "space_group": "P-1", "property": "orbital make-up of the electronic states", "method": {"name": "r²SCAN, with Löwdin's projections of the states", "program": "our DFT code", "known_error": "In our tests on 61 crystals, our DFT code and VASP agreed within 0.05 eV on a centre and 1 point on a share nine times in ten, but another choice of orbitals often changes a share by 10 to 60% of itself, and typically moves a centre by 0.1 eV, or by 0.3 for an early metal's d and 0.7 for a metal's p."}, "notes": ["Our DFT code projects the states on free atoms' orbitals, made orthogonal by Löwdin's method, and our own script averages over energy, so counts and shares are approximate.", "A shell's centre is the mean energy of the middle 80% of its filled states, over all its element's atoms, and its marks are the means around their 10% and 90% points. Its count includes its share of the bonds, so a formally empty shell has one too.", "Energies are from the Fermi level, and states are counted down to −12 eV. A shell may have gaps between its marks, so its centre is a mean and needn't be a level. Weight in a distant band can pull a mark far out, and the centre too.", "Densities of states are of both spins, and are converged to about 5%, except beside narrow peaks and in dips. Those at the Fermi level are averaged over about 0.1 eV, so beside a steep edge they take in its tail.", "These states are calculated without spin–orbit coupling, which would split Au 5d."], "caution": "Some of these results are doubtful; see the notes after them.", "structure": {"cell": {"a": 6.078, "b": 7.356, "c": 8.106, "alpha": 67.55, "beta": 89.6, "gamma": 78.04}, "sites": [["Mg", "1a", 0, 0, 0], ["Mg", "2i", 0.0412, 0.5779, 0.6472], ["Mg", "2i", 0.1857, 1.0007, 0.6521], ["Mg", "2i", 0.2887, 0.0969, 0.2551], ["Mg", "2i", 0.2303, 0.5763, 1.012], ["Mg", "2i", 0.4292, 0.2236, 0.8676], ["Mg", "2i", 0.4757, 0.3423, 0.4272], ["Au", "2i", 0.1907, 0.7205, 0.3117]], "relaxed_in": "r²SCAN", "starting_structure": "a calculated one from the Alexandria database"}, "values": {"filled_shells": {"Au 5d": {"electrons_per_atom": 9.8, "centre_eV": -5.48, "lower_mark_eV": -5.7, "upper_mark_eV": -4.9}}, "states_at_the_fermi_level_per_eV_per_atom": 0.35, "mean_states_per_eV_per_atom_in_ranges_from_the_fermi_level": {"−1.5 to 0 eV": 0.36, "−0.3 to 0 eV": 0.35, "0 to 0.3 eV": 0.36, "0 to 1.5 eV": 0.38}, "shares_at_the_fermi_level_percent": {"Au 5d": 1, "the rest": 99}, "states_at_the_fermi_level_per_eV_per_atom_of_its_element": {"Au 5d": 0.034}}, "ground_state": {"method": "r²SCAN", "program": "our DFT code", "energy_above_hull_meV_per_atom": 54, "magnetic_order": "none"}, "notes_on_the_results": {"notes": ["Within 1.5 eV of the Fermi level the density of states, per eV and atom and averaged over about 0.1 eV, is highest (0.42) at +1.35 eV. Within 1.5 eV of the Fermi level it is lowest (0.33) at −0.55 eV.", "The rest of the states lies in shells that aren't named, such as most elements' outer s, or in no orbital, as between the atoms. At the Fermi level it is so large that the named shells are a poor description. Most metals' empty p shells aren't projected on, so their neighbours' counts and shares take in part of that weight.", "The remaining notes are on the crystal's structure and ground state.", "The crystal's relaxation moved far from the starting structure."]}, "run_times": {"this_property": ["Our DFT code, r²SCAN single point with density of states (15 atoms, 180 k-points, 990-point k-mesh for the density of states): 58 s on 16 vCPUs (AMD EPYC)."]}}